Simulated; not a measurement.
{"formula": "MnPSe3", "space_group": "R-3", "property": "infrared spectrum", "method": {"name": "r²SCAN+rVV10, from the harmonic vibrations at Γ and the Born charges, with those charges from Berry phases, and with the electronic permittivity in PBEsol+U (U = 3.9 eV on Mn)", "program": "dft", "known_error": "In our tests of r²SCAN on 200 measured infrared and Raman lines of 41 crystals, half of the frequencies were within 1.6% and nine in ten within 7%, soft ones worst, but no intensity was compared with a measurement; none of those tests was on a magnet."}, "notes": ["By symmetry, the optical modes are 5Ag + 5Eg, seen in Raman spectra alone; and 4Au + 4Eu, seen in infrared spectra alone.", "Only a few kinds of bond are examined in naming a mode's motion, so it may also stretch others.", "The lines are at their harmonic, transverse frequencies. Stability away from Γ wasn't calculated. Intensities are areas, averaged over directions and for a mole of the formula as it's written. A relative one has the largest as 100, and is null where symmetry forbids the line. Brackets give the direction of the field that is absorbed. Only the main shares of the kinetic energy are given.", "The remaining notes are on the crystal's structure and ground state.", "Without a U, the gap in r²SCAN+rVV10 of a compound with moments on an open d shell can be several times too narrow.", "r²SCAN+rVV10 can choose the wrong magnetic order, or give one to a crystal that really has none."], "caution": "Some of these results are doubtful; see the notes after them.", "values": {"infrared_active_lines": 8, "strongest_line_cm-1": 435, "its_intensity_km_per_mol": 559, "total_intensity_km_per_mol": 1007, "highest_polar_longitudinal_frequency_cm-1": 451, "lines": [{"frequency_cm-1": 56, "symmetry": "Ag", "relative_intensity": null, "raman_active": true, "kinetic_energy": "Se 67%, Mn 33%", "motion": "turns P₂Se₆ groups"}, {"frequency_cm-1": 81, "symmetry": "Eg", "relative_intensity": null, "raman_active": true, "kinetic_energy": "Se 74%, Mn 23%", "motion": "turns P₂Se₆ groups"}, {"frequency_cm-1": 105, "symmetry": "Eg", "relative_intensity": null, "raman_active": true, "kinetic_energy": "Se 68%, Mn 31%", "motion": "bends P₂Se₆ groups"}, {"frequency_cm-1": 107, "symmetry": "Eu (⊥ c)", "relative_intensity": 0, "raman_active": false, "kinetic_energy": "Se 95%", "motion": "bends P₂Se₆ groups"}, {"frequency_cm-1": 113, "symmetry": "Au (∥ c)", "relative_intensity": 0, "raman_active": false, "kinetic_energy": "Se 99%", "motion": "bends P₂Se₆ groups"}, {"frequency_cm-1": 126, "symmetry": "Au (∥ c)", "relative_intensity": 1, "raman_active": false, "kinetic_energy": "Mn 39%, P 32%, Se 28%"}, {"frequency_cm-1": 128, "symmetry": "Eu (⊥ c)", "relative_intensity": 26, "raman_active": false, "kinetic_energy": "Mn 48%, Se 47%", "motion": "stretches Mn–Se"}, {"frequency_cm-1": 146, "symmetry": "Ag", "relative_intensity": null, "raman_active": true, "kinetic_energy": "Se 98%", "motion": "bends P₂Se₆ groups"}, {"frequency_cm-1": 153, "symmetry": "Eg", "relative_intensity": null, "raman_active": true, "kinetic_energy": "Se 69%, Mn 24%", "motion": "bends P₂Se₆ groups"}, {"frequency_cm-1": 156, "symmetry": "Ag", "relative_intensity": null, "raman_active": true, "kinetic_energy": "Mn 65%, Se 35%", "motion": "stretches Mn–Se"}, {"frequency_cm-1": 158, "symmetry": "Eu (⊥ c)", "relative_intensity": 46, "raman_active": false, "kinetic_energy": "Se 66%, Mn 32%", "motion": "bends P₂Se₆ groups"}, {"frequency_cm-1": 169, "symmetry": "Eg", "relative_intensity": null, "raman_active": true, "kinetic_energy": "Se 75%, Mn 22%", "motion": "bends P₂Se₆ groups"}, {"frequency_cm-1": 205, "symmetry": "Au (∥ c)", "relative_intensity": 4, "raman_active": false, "kinetic_energy": "Se 61%, Mn 38%", "motion": "stretches Mn–Se"}, {"frequency_cm-1": 218, "symmetry": "Ag", "relative_intensity": null, "raman_active": true, "kinetic_energy": "Se 97%"}, {"frequency_cm-1": 307, "symmetry": "Au (∥ c)", "relative_intensity": 3, "raman_active": false, "kinetic_energy": "P 56%, Se 39%", "motion": "stretches P–Se symmetrically"}, {"frequency_cm-1": 435, "symmetry": "Eu (⊥ c)", "relative_intensity": 100, "raman_active": false, "kinetic_energy": "P 81%, Se 19%", "motion": "stretches P–Se antisymmetrically"}, {"frequency_cm-1": 444, "symmetry": "Eg", "relative_intensity": null, "raman_active": true, "kinetic_energy": "P 85%", "motion": "stretches P–Se antisymmetrically"}, {"frequency_cm-1": 484, "symmetry": "Ag", "relative_intensity": null, "raman_active": true, "kinetic_energy": "P 96%"}]}, "structure": {"cell": {"a": 6.354, "c": 20.072}, "sites": [["Mn", "6c", 0, 0, 0.1675], ["P", "6c", 0, 0, 0.4446], ["Se", "18f", -0.0009, 0.3351, 0.2512]], "relaxed_in": "r²SCAN+rVV10", "starting_structure": "a calculated one from the Materials Project"}, "ground_state": {"method": "r²SCAN+rVV10", "program": "dft", "energy_above_hull_meV_per_atom": 0, "magnetic_order": "antiferromagnetic"}, "notes_on_the_results": {"notes": ["HSE06 gave no electronic permittivity. The response to a field didn't converge with the k-points of our usual mesh, and no finer one was run. So PBEsol stood in for HSE06, with a U of 3.9 eV on Mn. In our tests PBEsol+U's value was 8 to 34% above HSE06's in seven magnets, and 81% in one with a narrow gap, so it doesn't compare well with another crystal's in HSE06.", "The Born charges, as means over directions and each element's atoms, are 2.21 for Mn, 1.93 for P and −1.38 for Se. A line's dipole needn't follow from the mean Born charges, since their principal values run from 1.27 to 2.68 for Mn, from 0.39 to 2.71 for P and from −2.12 to −0.54 for Se."]}, "run_times": {"this_property": ["r²SCAN+rVV10 finite-difference Γ-point phonons with their ground state (10 atoms, 81 k-points, spin-polarised): 13 min on 16 vCPUs (AMD EPYC).", "r²SCAN+rVV10 single point with Berry-phase polarisation, 11 runs (10 atoms, 5×5×5 k-mesh, spin-polarised): 59 s to 1.7 min each on 16 vCPUs (AMD EPYC), summing to 16 min.", "HSE06 single point (10 atoms, 25 k-points, spin-polarised): 33 s on 16 vCPUs (AMD EPYC).", "HSE06 DFPT permittivity and Born charges with their ground state (10 atoms, 25 k-points, spin-polarised): 15 min on 32 vCPUs (AMD EPYC).", "PBEsol+U single point, 2 runs (10 atoms, spin-polarised): 11 s (50 k-points) and 30 s (196 k-points) on 4 vCPUs (AMD EPYC).", "PBEsol+U single point with band energies, 3 runs (10 atoms, 196 k-points, spin-polarised): from 19 s (bands at 45 k-points) to 20 s (bands at 46 k-points) on 16 vCPUs (AMD EPYC), summing to 59 s.", "PBEsol+U DFPT permittivity and Born charges with their ground state, 2 runs (10 atoms, spin-polarised): 50 s (25 k-points) and 5.0 min (81 k-points, 200-point k-mesh for the field's response in a reduced basis) on 16 vCPUs (AMD EPYC).", "Together these used 18 vCPU-hours."]}}